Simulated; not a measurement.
{"formula": "MgIn4SnS8", "space_group": "R3m", "property": "relaxed structure and formation energy", "method": {"name": "r²SCAN", "program": "dft", "known_error": "On compounds other than oxides and halides in our tests, it missed measured formation enthalpies by 0.06 eV per atom and volumes by 1.6% on average. Its competing phases and elements may have used any of our builds. Put on one zero, their energies agreed within 0.13 meV per atom in nine of ten, but about one magnetic run in fifty ended in another state."}, "notes": ["A learned potential took the relaxation's first steps, and DFT finished it. No distortion of lower symmetry was looked for, except any that an order of spins or orbitals brings, so the crystal may be unstable against one.", "The values with spin–orbit coupling rest on a further run, with no atom moved. All the others leave it out.", "The hull is built from a list of measured and predicted phases of these elements, in the same method. Most of those were relaxed by a learned potential and then loosely by DFT, which in a few left the potential's cell as it was.", "The states at the Fermi level are averaged over about 0.1 eV.", "A label such as In1 counts that element's sites, in the structure's order.", "Our list of phases has no other structure of this formula, so none was compared."], "values": {"formation_energy_eV_per_atom": -0.793, "energy_above_hull_meV_per_atom": 74, "cohesive_energy_eV_per_atom": 3.52, "band_gap_eV": 0.0, "states_at_fermi_level_per_eV_per_atom": 0.2, "unenhanced_sommerfeld_coefficient_mJ_per_K2_per_mol_of_atoms": 0.46, "density_g_per_cm3": 4.29, "volume_Å3_per_atom": 23.73, "magnetic_order": "none", "formation_energy_with_spin_orbit_eV_per_atom": -0.79, "band_gap_with_spin_orbit_eV": 0.0, "states_at_fermi_level_with_spin_orbit_per_eV_per_atom": 0.2, "dimensions_of_bonding": 3, "is_polar": true, "nearest_neighbours_Å": {"Mg–S": 2.47, "In–S": 2.49, "Sn–S": 2.76}, "neighbours": {"Mg": "4 S (3 at 2.47 and 1 at 2.54 Å) [MgS₄ tetrahedron]", "In1": "4 S (3 at 2.49 and 1 at 2.60 Å) [InS₄ tetrahedron]", "In2": "6 S (2 at 2.60, 3 at 2.66 and 1 at 2.72 Å) [InS₆ octahedron, angles 84 to 94°]", "Sn": "6 S (3 at 2.76 and 3 at 2.80 Å) [SnS₆ octahedron, angles 83 to 95°]", "S1": "4 In (1 at 2.60 and 3 at 2.72 Å)", "S2": "1 Mg at 2.54 Å and 3 In at 2.66 Å", "S3": "1 Mg at 2.47 Å, 2 In at 2.60 Å and 1 Sn at 2.76 Å", "S4": "3 In (1 at 2.49 and 2 at 2.66 Å) and 1 Sn at 2.80 Å"}, "shortest_distances_of_other_pairs_Å": {"In–Sn": 3.78, "In–In": 3.81}, "lowest_mixture_of_other_formulas": [{"formula": "MgIn2S4", "space_group": "Fd-3m", "share_of_atoms": 0.5, "formation_energy_eV_per_atom": -1.046, "structure_is_from": "the Materials Project"}, {"formula": "In2S3", "space_group": "I4_1/amd", "share_of_atoms": 0.357, "formation_energy_eV_per_atom": -0.767, "structure_is_from": "the Materials Project"}, {"formula": "SnS", "space_group": "Pnma", "share_of_atoms": 0.143, "formation_energy_eV_per_atom": -0.488, "structure_is_from": "the Materials Project"}], "energy_above_that_mixture_meV_per_atom": 74}, "structure": {"cell": {"a": 7.795, "c": 18.938}, "sites": [["Mg", "3a", 0, 0, 0], ["In", "3a", 0, 0, 0.2395], ["In", "9b", 0.1702, 0.8298, 0.4535], ["Sn", "3a", 0, 0, 0.6249], ["S", "3a", 0, 0, 0.3769], ["S", "3a", 0, 0, 0.8658], ["S", "9b", 0.1626, 0.8374, 0.7131], ["S", "9b", 0.1742, 0.8258, 0.1968]], "relaxed_in": "r²SCAN", "before_relaxation": {"source": "a calculated one from the Alexandria database", "space_group": "R3m", "cell": {"a": 7.861, "c": 19.069}, "sites": [["Mg", "3a", 0, 0, 0], ["In", "3a", 0, 0, 0.2403], ["In", "9b", 0.1702, 0.8298, 0.4537], ["Sn", "3a", 0, 0, 0.6247], ["S", "3a", 0, 0, 0.378], ["S", "3a", 0, 0, 0.8658], ["S", "9b", 0.1623, 0.8377, 0.7127], ["S", "9b", 0.1749, 0.8251, 0.1973]]}}, "notes_on_the_results": {"notes": ["Through its 4 S, Mg shares corners with 9 In and 3 Sn. Through its 4 S, In1 shares corners with 9 In (In–S–In 122°) and 3 Sn. Through its 6 S, In2 shares edges with 4 In and 2 Sn, and corners with 3 Mg and 3 In (In–S–In 122°). Through its 6 S, Sn shares edges with 6 In, and corners with 3 Mg and 3 In.", "The formation energy is relative to hcp Mg, tetragonal In, grey Sn and orthorhombic S₈.", "No moments survive from a start with parallel spins.", "Its Fermi level lies about 1.6 eV above a gap of about 0.4 eV, with 2 electrons between them for every 14 atoms."]}, "run_times": {"relaxation_and_ground_state": ["The learned potential PET-MAD, first guess at the structure, which DFT may not use (14 atoms): 10 s on 4 vCPUs (Intel Xeon).", "r²SCAN single point, 3 runs (14 atoms): from 15 s (3×3×3 k-mesh, spin-polarised) to 23 s (5×5×5 k-mesh, spin-polarised, light settings) on 4 vCPUs (AMD EPYC), summing to 53 s.", "r²SCAN single point (14 atoms, 7×7×7 k-mesh): 13 s on 16 vCPUs (AMD EPYC).", "r²SCAN relaxation (14 atoms, 5×5×5 k-mesh, 6 steps): 11 s on 16 vCPUs (AMD EPYC).", "r²SCAN single point with band energies (14 atoms, 5×5×5 k-mesh, bands at 101 k-points): 17 s on 16 vCPUs (AMD EPYC).", "r²SCAN single point with density of states (14 atoms, 4×4×4 k-mesh, 8×8×8 k-mesh for the density of states): 12 s on 16 vCPUs (AMD EPYC).", "r²SCAN+SOC single point with density of states (14 atoms, 4×4×4 k-mesh, 8×8×8 k-mesh for the density of states): 33 s on 16 vCPUs (AMD EPYC).", "Together these used 27 vCPU-minutes."]}}